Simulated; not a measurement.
{"formula": "Ra2MoF8", "space_group": "C2/m", "property": "refractive index and optical absorption", "method": {"name": "r²SCAN+U by independent particles, moved to HSE06's gap, without excitons, local fields, phonons or spin–orbit coupling", "program": "dft", "known_error": "We have no test on magnets, and in our tests on 54 other crystals with direct gaps over 1.2 eV, it missed the refractive index measured below the gap by 3% on average."}, "notes": ["In a magnet one shift for all transitions is crude, and those within an ion's own shell, which colour many such crystals, are missing.", "Spin–orbit coupling, which is left out, may change the gap and this spectrum.", "The onsets share the error of HSE06's gap. In our one test on a magnet of a 4d or 5d metal HSE06's gap was about 2 eV wider than the measured one, and in 44 magnetic insulators of 3d metals it missed by 0.7 eV on average.", "Coordinates of k are in the reciprocal axes of the conventional cell.", "The remaining notes are on the crystal's structure and ground state.", "Nearly all the compounds of Ra from which the hull is built are copies of like elements' compounds, so a missing competing phase is likelier than usual.", "The gap in r²SCAN+U may be too narrow, but a U on Mo or W can also open a gap in a crystal that is really a metal.", "r²SCAN+U can choose the wrong magnetic order, or give one to a crystal that really has none."], "caution": "Some of these results are doubtful; see the notes after them.", "values": {"refractive_index_at_long_wavelengths": 1.54, "electronic_permittivity": 2.38, "refractive_index_at_589_nm": 1.56, "refractive_index_at_589_nm_by_polarisation": {"along b": 1.53, "at 42° from c": 1.56, "at 23° from a": 1.58}, "birefringence_at_long_wavelengths": 0.043, "birefringence_at_589_nm": 0.048, "abbe_number": null, "onset_of_direct_absorption_at_1_per_μm_eV": 5.54, "onset_above_band_gap_eV": 3.27, "onset_of_direct_absorption_at_10_per_μm_eV": 5.64, "direct_absorption_at_589_nm_per_μm": 0, "efficiency_of_an_ideal_solar_cell_0.5_μm_thick_by_direct_absorption_percent": 0.2}, "structure": {"cell": {"a": 11.029, "b": 8.152, "c": 5.082, "beta": 109.08}, "sites": [["Ra", "4i", 0.335, 0, 0.642], ["Mo", "2a", 0, 0, 0], ["F", "4i", 0.1071, 0, 0.7679], ["F", "4i", 0.4113, 0, 0.1946], ["F", "8j", 0.1188, 0.165, 0.2424]], "relaxed_in": "r²SCAN+U (U = 2.7 eV on Mo)", "starting_structure": "a guess, made by putting other elements into another crystal's structure, with its cell estimated from like compounds, by learned potentials and a fit to DFT's volumes"}, "ground_state": {"method": "r²SCAN+U", "program": "dft", "energy_above_hull_meV_per_atom": 40, "magnetic_order": "ferromagnetic", "kind_of_order_is_decided_in_this_method": false}, "notes_on_the_results": {"notes": ["Every transition is moved up by 0.41 eV, which makes the least direct gap 2.31 eV, as in HSE06. The band gap in HSE06 is 2.27 eV, and without phonons nothing is absorbed between the two.", "The transition across r²SCAN+U's least direct gap, at a point near k = (0, 0.67, 0), is forbidden or nearly so: its Kane energy 2|p|²/m is under 0.01 eV. No transition at that point up to 3.0 eV higher has a mean Kane energy of 1 eV.", "Direct absorption that is under 1 per μm, but can still matter in a thick piece, begins at the least direct gap of 2.31 eV.", "Some polarisation reaches 1 per μm at 4.27 eV, but from 5.06 to 5.42 eV none does, and only at 5.76 eV do they all. The first polarisation lies at 33° from a and the last at 30° from a, 63° apart. In between, the strongest absorption falls back to 0.02 per μm, at 5.12 eV.", "Up to 9 eV, the mean ε₂, smoothed by 0.1 eV, has peaks of 1.0 at 6.2 eV, 0.82 at 7.3 eV and 1.4 at 8.3 eV.", "The mean index rises by 0.0101 from 656 to 486 nm, for an Abbe number of 55.2, which doesn't count, since the crystal absorbs at or near those wavelengths.", "Sunlight (AM1.5G) offers 9.5 mA/cm² above the band gap of 2.27 eV, of which a film 500 nm thick on a mirror, with no reflection at its front, absorbs 0.1. With only the radiative loss of a perfect absorber with that gap, a film's efficiency would be 0.2%.", "A weaker band lies below the main absorption, and the onset at 1 per μm may be either's.", "The remaining notes are on the crystal's structure and ground state.", "Started from a learned potential's guess instead, DFT relaxes the crystal into another form, with space group P-1 and 16.66 Å³ per atom, which is 31 meV per atom lower, and which the energy above the hull doesn't count.", "The magnetic order is undecided, since the lowest states are too close to rank with confidence.", "The gap depends on the order: in r²SCAN+U and on the same k-points, another state, with opposed spins and no net moment, has a gap that is 0.06 eV wider."]}, "run_times": {"this_property": ["HSE06 single point with band energies, 2 runs (11 atoms, 36 k-points, bands at 5 k-points, spin-polarised): 36 to 52 s each on 16 vCPUs (Intel Xeon).", "PBEsol+U single point, 2 runs (11 atoms, 12 k-points, spin-polarised): 22 to 25 s each on 4 vCPUs (Intel Xeon).", "PBEsol+U search for the lowest filling of the orbitals (11 atoms, 12 k-points, spin-polarised, light settings): 82 s on 4 vCPUs (Intel Xeon).", "r²SCAN+U single point with independent-particle optics, 2 runs (11 atoms, 192 k-points, spin-polarised): 36 s (1 k-point for the optics, 33 empty bands) and 8.5 min (58 empty bands, k·p interpolation between the k-points) on 16 vCPUs (Intel Xeon).", "Together these used 3.0 vCPU-hours."]}}